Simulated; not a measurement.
{"series": "Core levels after a step on several surfaces: first ZrCp(NMe₂)₃ binds at X–H and loses NMe₂ as HNMe₂; and in this step O₃ enters a C–H bond of the grafted group's NMe₂", "what_changes": "the surface", "about": "These values are gathered from the members' own records, and the series may have further members that aren't given here. A pair of members is compared in the methods that have both. The methods disagree on it if two put it in opposite orders, each by more than any stated margin, and it's otherwise too close to tell if one is within that margin. Signs are counted likewise. A percentage is null where the mean size is within the margin. Agreement between methods doesn't show that they're right.", "quantities": [{"quantity": "Zr 3d5/2 binding energy from the clean face's vacuum level, in eV", "methods_and_checks": ["Plane-wave PAW DFT in VASP 6.6.1, as the difference of total energies with and without a core hole, corrected on a surface for the hole's periodic images. Each functional takes the same structure, which r²SCAN+rVV10 in our DFT code relaxed, mostly from a learned potential's proposal. Each element's binding energies are tied to one measured line, so the functionals' agreement on their size shows little, and it's their changes between members that test them. The runs have a frozen core, and on our test molecules r²SCAN's 2p shifts of Al, Si, P and S were on average 6 to 7% larger than all-electron PySCF's, by up to 0.6 eV, and some metals' were off by as large a share or more. A small shift whose initial- and final-state parts nearly cancel can be off by a larger one. A member with unlike atoms of an element gives the sort that its note names. Unless the quantity names an element, that atom can be of another element from one member to the next, as the one that binds comes first. Outside metals each face has its own zero, its vacuum level, so a change of binding energy between faces includes that of their potentials, and spectra wouldn't show it as it stands. Members can differ in their site and coverage, and their own records have the known errors."], "members": [{"member": "hydroxylated monoclinic ZrO₂(-111), with 4.5 bridging OH per nm²", "note": "3d5/2 of Zr in C9H17N2O3Zr, bonded to 2 N and 5 C, and to 2 O of the surface; its own record has a doubt; its sort is unchecked against measurements", "r²SCAN": 185.76, "HSE06": 185.71, "PBEsol": 185.5}, {"member": "α-cristobalite SiO₂(101) with 4.9 single silanols per nm²", "note": "3d5/2 of Zr in C9H17N2O3Zr, bonded to 2 N and 5 C, and to O of the surface; its sort is unchecked against measurements", "r²SCAN": 186.67, "HSE06": 186.63, "PBEsol": 186.36}], "agreement": {"margin": 0.1, "all methods": {"on_each_member's_sign": {"agree": 2, "disagree": 0}, "on_each_pair's_order": {"agree": 1, "disagree": 0}}, "HSE06 against r²SCAN": {"on_each_member's_sign": {"agree": 2, "disagree": 0}, "on_each_pair's_order": {"agree": 1, "disagree": 0}, "mean_difference": -0.045, "mean_absolute_difference_as_percent_of_the_mean_size": 0.0, "mean_absolute_difference_in_changes_between_members_as_percent_of_their_mean_size": 1.1}, "PBEsol against r²SCAN": {"on_each_member's_sign": {"agree": 2, "disagree": 0}, "on_each_pair's_order": {"agree": 1, "disagree": 0}, "mean_difference": -0.285, "mean_absolute_difference_as_percent_of_the_mean_size": 0.2, "mean_absolute_difference_in_changes_between_members_as_percent_of_their_mean_size": 5.5}}}, {"quantity": "O 1s binding energy from the clean face's vacuum level, in eV", "methods_and_checks": ["Plane-wave PAW DFT in VASP 6.6.1, as the difference of total energies with and without a core hole, corrected on a surface for the hole's periodic images. Each functional takes the same structure, which r²SCAN+rVV10 in our DFT code relaxed, mostly from a learned potential's proposal. Each element's binding energies are tied to one measured line, so the functionals' agreement on their size shows little, and it's their changes between members that test them. The runs have a frozen core, and on our test molecules r²SCAN's 2p shifts of Al, Si, P and S were on average 6 to 7% larger than all-electron PySCF's, by up to 0.6 eV, and some metals' were off by as large a share or more. A small shift whose initial- and final-state parts nearly cancel can be off by a larger one. A member with unlike atoms of an element gives the sort that its note names. Unless the quantity names an element, that atom can be of another element from one member to the next, as the one that binds comes first. Outside metals each face has its own zero, its vacuum level, so a change of binding energy between faces includes that of their potentials, and spectra wouldn't show it as it stands. Members can differ in their site and coverage, and their own records have the known errors."], "members": [{"member": "hydroxylated monoclinic ZrO₂(-111), with 4.5 bridging OH per nm²", "note": "1s of O in C9H17N2O3Zr, bonded to C and O, and to Zr of the surface; its own record has a doubt; its sort is unchecked against measurements. Its energy was slow to settle, probably as electrons drifted into a level that the hole pulls down, so every functional's value may include some or all of that transfer.", "r²SCAN": 537.9, "HSE06": 538.1, "PBEsol": 537.92}, {"member": "α-cristobalite SiO₂(101) with 4.9 single silanols per nm²", "note": "1s of O in C9H17N2O3Zr, bonded to 2 O; its own record has a doubt; its sort is unchecked against measurements. Its energy was slow to settle, probably as electrons drifted into a level that the hole pulls down, so every functional's value may include some or all of that transfer.", "r²SCAN": 540.67, "HSE06": 540.84, "PBEsol": 540.73}], "agreement": {"margin": 0.1, "all methods": {"on_each_member's_sign": {"agree": 2, "disagree": 0}, "on_each_pair's_order": {"agree": 1, "disagree": 0}}, "HSE06 against r²SCAN": {"on_each_member's_sign": {"agree": 2, "disagree": 0}, "on_each_pair's_order": {"agree": 1, "disagree": 0}, "mean_difference": 0.185, "mean_absolute_difference_as_percent_of_the_mean_size": 0.0, "mean_absolute_difference_in_changes_between_members_as_percent_of_their_mean_size": 1.1}, "PBEsol against r²SCAN": {"on_each_member's_sign": {"agree": 2, "disagree": 0}, "on_each_pair's_order": {"agree": 1, "disagree": 0}, "mean_difference": 0.04, "mean_absolute_difference_as_percent_of_the_mean_size": 0.0, "mean_absolute_difference_in_changes_between_members_as_percent_of_their_mean_size": 1.4}}}, {"quantity": "N 1s binding energy from the clean face's vacuum level, in eV", "methods_and_checks": ["Plane-wave PAW DFT in VASP 6.6.1, as the difference of total energies with and without a core hole, corrected on a surface for the hole's periodic images. Each functional takes the same structure, which r²SCAN+rVV10 in our DFT code relaxed, mostly from a learned potential's proposal. Each element's binding energies are tied to one measured line, so the functionals' agreement on their size shows little, and it's their changes between members that test them. The runs have a frozen core, and on our test molecules r²SCAN's 2p shifts of Al, Si, P and S were on average 6 to 7% larger than all-electron PySCF's, by up to 0.6 eV, and some metals' were off by as large a share or more. A small shift whose initial- and final-state parts nearly cancel can be off by a larger one. A member with unlike atoms of an element gives the sort that its note names. Unless the quantity names an element, that atom can be of another element from one member to the next, as the one that binds comes first. Outside metals each face has its own zero, its vacuum level, so a change of binding energy between faces includes that of their potentials, and spectra wouldn't show it as it stands. Members can differ in their site and coverage, and their own records have the known errors."], "members": [{"member": "hydroxylated monoclinic ZrO₂(-111), with 4.5 bridging OH per nm²", "note": "1s of N in C9H17N2O3Zr, bonded to 2 C and Zr, and to Zr of the surface; its own record has a doubt; its sort is unchecked against measurements", "r²SCAN": 402.72, "HSE06": 402.81, "PBEsol": 402.89}, {"member": "α-cristobalite SiO₂(101) with 4.9 single silanols per nm²", "note": "1s of N in C9H17N2O3Zr, bonded to 2 C and Zr; its sort is unchecked against measurements", "r²SCAN": 403.57, "HSE06": 403.64, "PBEsol": 403.74}], "agreement": {"margin": 0.1, "all methods": {"on_each_member's_sign": {"agree": 2, "disagree": 0}, "on_each_pair's_order": {"agree": 1, "disagree": 0}}, "HSE06 against r²SCAN": {"on_each_member's_sign": {"agree": 2, "disagree": 0}, "on_each_pair's_order": {"agree": 1, "disagree": 0}, "mean_difference": 0.08, "mean_absolute_difference_as_percent_of_the_mean_size": 0.0, "mean_absolute_difference_in_changes_between_members_as_percent_of_their_mean_size": 2.4}, "PBEsol against r²SCAN": {"on_each_member's_sign": {"agree": 2, "disagree": 0}, "on_each_pair's_order": {"agree": 1, "disagree": 0}, "mean_difference": 0.17, "mean_absolute_difference_as_percent_of_the_mean_size": 0.0, "mean_absolute_difference_in_changes_between_members_as_percent_of_their_mean_size": 0.0}}}, {"quantity": "C 1s binding energy from the clean face's vacuum level, in eV", "methods_and_checks": ["Plane-wave PAW DFT in VASP 6.6.1, as the difference of total energies with and without a core hole, corrected on a surface for the hole's periodic images. Each functional takes the same structure, which r²SCAN+rVV10 in our DFT code relaxed, mostly from a learned potential's proposal. Each element's binding energies are tied to one measured line, so the functionals' agreement on their size shows little, and it's their changes between members that test them. The runs have a frozen core, and on our test molecules r²SCAN's 2p shifts of Al, Si, P and S were on average 6 to 7% larger than all-electron PySCF's, by up to 0.6 eV, and some metals' were off by as large a share or more. A small shift whose initial- and final-state parts nearly cancel can be off by a larger one. A member with unlike atoms of an element gives the sort that its note names. Unless the quantity names an element, that atom can be of another element from one member to the next, as the one that binds comes first. Outside metals each face has its own zero, its vacuum level, so a change of binding energy between faces includes that of their potentials, and spectra wouldn't show it as it stands. Members can differ in their site and coverage, and their own records have the known errors."], "members": [{"member": "hydroxylated monoclinic ZrO₂(-111), with 4.5 bridging OH per nm²", "note": "1s of C in C9H17N2O3Zr, bonded to 2 H, N and O; its own record has a doubt; its sort is unchecked against measurements", "r²SCAN": 291.49, "HSE06": 291.66, "PBEsol": 291.38}, {"member": "α-cristobalite SiO₂(101) with 4.9 single silanols per nm²", "note": "1s of C in C9H17N2O3Zr, bonded to 3 H and N; its sort is unchecked against measurements", "r²SCAN": 291.26, "HSE06": 291.29, "PBEsol": 291.2}], "agreement": {"margin": 0.1, "all methods": {"on_each_member's_sign": {"agree": 2, "disagree": 0}, "on_each_pair's_order": {"agree": 1, "disagree": 0}}, "HSE06 against r²SCAN": {"on_each_member's_sign": {"agree": 2, "disagree": 0}, "on_each_pair's_order": {"agree": 1, "disagree": 0}, "mean_difference": 0.1, "mean_absolute_difference_as_percent_of_the_mean_size": 0.0, "mean_absolute_difference_in_changes_between_members_as_percent_of_their_mean_size": 60.9}, "PBEsol against r²SCAN": {"on_each_member's_sign": {"agree": 2, "disagree": 0}, "on_each_pair's_order": {"agree": 1, "disagree": 0}, "mean_difference": -0.085, "mean_absolute_difference_as_percent_of_the_mean_size": 0.0, "mean_absolute_difference_in_changes_between_members_as_percent_of_their_mean_size": 21.7}}}, {"quantity": "shift from the substrate's own line, of a surface atom that the species has changed, in eV", "methods_and_checks": ["Plane-wave PAW DFT in VASP 6.6.1, as the difference of total energies with and without a core hole, corrected on a surface for the hole's periodic images. Each functional takes the same structure, which r²SCAN+rVV10 in our DFT code relaxed, mostly from a learned potential's proposal. Each element's binding energies are tied to one measured line, so the functionals' agreement on their size shows little, and it's their changes between members that test them. The runs have a frozen core, and on our test molecules r²SCAN's 2p shifts of Al, Si, P and S were on average 6 to 7% larger than all-electron PySCF's, by up to 0.6 eV, and some metals' were off by as large a share or more. A small shift whose initial- and final-state parts nearly cancel can be off by a larger one. A member with unlike atoms of an element gives the sort that its note names. Unless the quantity names an element, that atom can be of another element from one member to the next, as the one that binds comes first. Outside metals each face has its own zero, its vacuum level, so a change of binding energy between faces includes that of their potentials, and spectra wouldn't show it as it stands. Members can differ in their site and coverage, and their own records have the known errors."], "members": [{"member": "hydroxylated monoclinic ZrO₂(-111), with 4.5 bridging OH per nm²", "note": "3d5/2 of surface Zr bonded to 6 O, and to O of the species; its own record has a doubt; its sort is unchecked against measurements", "r²SCAN": 0.14, "HSE06": 0.18, "PBEsol": 0.13}, {"member": "α-cristobalite SiO₂(101) with 4.9 single silanols per nm²", "note": "1s of surface O bonded to Si, and to Zr of the species; its sort is unchecked against measurements", "r²SCAN": -1.47, "HSE06": -1.48, "PBEsol": -1.41}], "agreement": {"margin": 0.1, "all methods": {"on_each_member's_sign": {"agree": 2, "disagree": 0}, "on_each_pair's_order": {"agree": 1, "disagree": 0}}, "HSE06 against r²SCAN": {"on_each_member's_sign": {"agree": 2, "disagree": 0}, "on_each_pair's_order": {"agree": 1, "disagree": 0}, "mean_difference": 0.015, "mean_absolute_difference_as_percent_of_the_mean_size": 3.1, "mean_absolute_difference_in_changes_between_members_as_percent_of_their_mean_size": 3.1}, "PBEsol against r²SCAN": {"on_each_member's_sign": {"agree": 2, "disagree": 0}, "on_each_pair's_order": {"agree": 1, "disagree": 0}, "mean_difference": 0.025, "mean_absolute_difference_as_percent_of_the_mean_size": 4.3, "mean_absolute_difference_in_changes_between_members_as_percent_of_their_mean_size": 4.3}}}]}